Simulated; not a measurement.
{"formula": "LaYIrGa", "space_group": "Amm2", "property": "optical response and colour of a metal", "method": {"name": "r²SCAN", "program": "dft", "known_error": "In our tests on 21 metals, its reflectance near 633 nm missed the measured one by 4 percentage points in the median, but by 19 to 28 in copper, TiN and AuAl₂, and in an earlier test by 38 in VN."}, "notes": ["The spectrum is that of independent particles, without local fields or spin–orbit coupling. The free electrons' damping isn't calculated, but taken as 0.1 eV. The transitions between bands are smeared by 0.1 eV, and their lifetimes, which would smooth peaks and dips, are left out.", "A reflectance is a flat surface's at normal incidence, and the colour is that of its mirror reflection in daylight. They and ε are means over polarisations. The film is free-standing and has that mean ε, and the sunlight is AM1.5G. The sphere is far smaller than the wavelength, and a value for a range is a mean over photon energy.", "r²SCAN misplaces the f levels of La, so the transitions from or to them are unreliable.", "The lowest plasmon is taken as the first energy at which ε₁ rises through zero with an ε₂ under 2, or under 5 if that zero is sharp. The strongest peak of energy loss can lie far higher. Over 8 eV ε₁ often grazes zero, so the plasmon can be many eV wide, and another zero could have counted. Its energy hasn't been tested against measurement."], "structure": {"cell": {"a": 4.387, "b": 4.295, "c": 10.291}, "sites": [["La", "2a", 0, 0, 0], ["Y", "2b", 0.5, 0, 0.2877], ["Ir", "2a", 0, 0, 0.7269], ["Ga", "2b", 0.5, 0, 0.5905]], "relaxed_in": "r²SCAN", "starting_structure": "a calculated one from the Alexandria database"}, "values": {"unscreened_plasma_energy_of_free_electrons_eV": 3.63, "least_unscreened_plasma_energy_over_polarisations_eV": 2.55, "polarisation_of_plasmon_and_onset": "along b", "lowest_plasmon_eV": 12.87, "interband_onset_eV": null, "reflectance_percent": {"450 nm": 52, "550 nm": 50, "633 nm": 55, "650 nm": 56}, "permittivity_at_633_nm": {"ε1": -1.3, "ε2": 17}, "interband_ε2": {"0.5 eV": 49, "0.75 eV": 36, "1 eV": 30, "1.25 eV": 31, "1.5 eV": 21, "2 eV": 17, "3 eV": 9.9, "5 eV": 8.3}, "plasmonic_quality_−ε1/ε2_at_633_nm": 0.08, "colour_CIELAB": {"L*": 77, "a*": 1, "b*": 1, "C*": 2}, "sunlight_absorbed_by_an_opaque_piece_percent": 43, "daylight_through_a_10_nm_film_percent": 27, "width_of_hyperbolic_range_eV": 0.0, "absorption_of_a_small_sphere_in_water_um2_per_um3": {"400 to 700 nm": 19, "700 to 1350 nm": 5.6}, "mean_interband_ε2_from_800_to_2500_nm": 32}, "ground_state": {"method": "r²SCAN", "program": "dft", "energy_above_hull_meV_per_atom": 76, "magnetic_order": "none"}, "notes_on_the_results": {"notes": ["The free electrons' plasma energy is 3.63 eV (3.6 along a, 4.4 along b and 2.6 along c). The plasmon is given for light polarised along b, where the crystal conducts best. That polarisation's ε₁ first rises through zero at 1.48 eV, but with an ε₂ of 17 that is too damped to count as a plasmon. The lowest zero that is sharp, or has little loss, is the plasmon at 12.87 eV.", "For light polarised along b, the ε₂ of the transitions between bands is already over 1 at 0.3 eV, the lowest energy that is looked at, so no onset is given. A clear window, in which it stays under 1 just above the plasmon, is looked for only where the plasmon lies under 5 eV.", "At 633 nm, by axis, ε is −6.6 + 14i along a, −2.6 + 15i along b and 5.2 + 23i along c. Depending on the polarisation, it reflects 59% along a, 53% along b and 53% along c, a contrast of 7 points by the unrounded values.", "The absorption of a small sphere of it in water has no strong, clear peak between 0.5 and 5 eV, but rises to 56 μm² per μm³ by 5 eV. The sphere's plasmon needs ε₁ near −3.5 and a small ε₂.", "From 0.33 eV to 2.46 eV, ε₁ is negative for one polarisation and positive for another, and that is the widest of several such stretches. But to count as hyperbolic it has to be larger in size than ε₂ in both, and no such range is 0.05 eV wide. Within that stretch it comes nearest at 0.86 eV, where ε is −13 + 45i along a, −9.9 + 27i along b and 12 + 31i along c."]}, "run_times": {"this_property": ["r²SCAN single point with independent-particle optics (4 atoms, 600 k-points, 300-point k-mesh for the optics, 77 bands, k·p interpolation between the k-points): 51 s on 4 vCPUs (AMD EPYC)."]}}